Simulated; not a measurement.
{"formula": "KCaFeBr5", "space_group": "C2/c", "property": "Bader charges", "method": {"name": "r²SCAN+U+rVV10 (U = 2.5 eV on Fe), with Bader's analysis of the density", "program": "our DFT code", "known_error": "In our tests on over 100 crystals, our DFT code's and VASP's mean charges of an element differed by 0.01 e in the median, and by about 0.3 e at most, in perchlorates, where our DFT code's match a calculation with all the electrons."}, "notes": ["Sites are numbered by element in the order of the structure's list, and are given only where an element's atoms differ by 0.05 e or more.", "A Bader charge is not an oxidation state: in a salt it's usually smaller, and in an alloy it also counts how the atoms share the space.", "Our own script averages the atoms' charges, and gives any maximum of the density on a bond between two like atoms of a non-metal or metalloid to those atoms.", "The remaining notes are on the crystal's structure and ground state.", "In our tests on five chlorides and bromides, the gap in r²SCAN with a U was up to 1.5 eV too narrow.", "r²SCAN+U+rVV10 can choose the wrong magnetic order, or give one to a crystal that really has none."], "structure": {"cell": {"a": 9.21, "b": 12.345, "c": 10.113, "beta": 112.35}, "sites": [["K", "4e", 0, 0.3521, 0.25], ["Ca", "4a", 0, 0, 0], ["Fe", "4e", 0, 0.6816, 0.25], ["Br", "4e", 0, 0.0931, 0.25], ["Br", "8f", 0.1282, 0.2093, 0.6223], ["Br", "8f", 0.1758, 0.4333, 0.9473]], "relaxed_in": "r²SCAN+U+rVV10 (U = 2.5 eV on Fe)", "starting_structure": "a calculated one from the Alexandria database"}, "values": {"mean_charges_e": {"K": 0.87, "Ca": 1.57, "Fe": 1.22, "Br": -0.73}, "charges_of_unlike_sites_e": {"Br1": -0.78, "Br2": -0.72, "Br3": -0.72}, "mean_basin_volumes_Å3": {"K": 23.2, "Ca": 13.7, "Fe": 14.8, "Br": 42.4}}, "ground_state": {"method": "r²SCAN+U+rVV10", "program": "our DFT code", "energy_above_hull_meV_per_atom": 56, "magnetic_order": "antiferromagnetic"}, "run_times": {"this_property": ["Our DFT code, r²SCAN+U+rVV10 single point with Bader charges (32 atoms, 48 k-points, spin-polarised): 86 s on 16 vCPUs (Intel Xeon)."]}}